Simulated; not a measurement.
{"formula": "YTaO4", "space_group": "P2_1/c", "property": "electric field gradients and quadrupole couplings", "method": {"name": "r²SCAN", "program": "dft", "known_error": "In our tests on 74 crystals, 83 quadrupole couplings of various elements lay typically 10% from the measured ones, and within 25% four times in five, though small ones can be far off."}, "notes": ["The gradients are for atoms at rest. Vzz is the tensor's principal value of largest size. A coupling is the size of eQVzz/h, for the isotope's tabulated quadrupole moment Q (Stone, IAEA, INDC(NDS)-0833, 2021). A site's number counts its element's sites in the structure's order.", "Spin–orbit coupling is left out, which can move the gradients at and beside Ta. In our tests it moved some heavy elements' by next to nothing, and Bi's in Bi₂Se₃ by over half.", "The remaining notes are on the crystal's structure and ground state.", "In a wide-gap oxide of Ti, V, Nb, Ta, Mo or W, the gap in r²SCAN is typically 0 to 15% below the measured edge of absorption, by our tests."], "caution": "Some of these results are doubtful; see the notes after them.", "values": {"sites": {"Y": {"Vzz_1e21_V_per_m2": 6.8, "asymmetry": 0.31}, "Ta": {"Vzz_1e21_V_per_m2": -10.8, "asymmetry": 0.95, "isotope": "181Ta", "quadrupole_coupling_size_MHz": 829, "highest_NQR_line_MHz": 160}, "O1": {"Vzz_1e21_V_per_m2": -2.53, "asymmetry": 0.49, "Vzz_axis": "at 87° to its shortest bond (to Ta)", "isotope": "17O", "quadrupole_coupling_size_MHz": 1.56, "highest_NQR_line_MHz": 0.45}, "O2": {"Vzz_1e21_V_per_m2": 1.03, "asymmetry": 0.68, "Vzz_axis": "at 51° to its shortest bond (to Ta)", "isotope": "17O", "quadrupole_coupling_size_MHz": 0.639, "highest_NQR_line_MHz": 0.178}, "O3": {"Vzz_1e21_V_per_m2": 2.04, "asymmetry": 0.91, "Vzz_axis": "towards a neighbouring Ta", "isotope": "17O", "quadrupole_coupling_size_MHz": 1.26, "highest_NQR_line_MHz": 0.339}, "O4": {"Vzz_1e21_V_per_m2": 2.12, "asymmetry": 0.4, "Vzz_axis": "at 37° to its shortest bond (to Ta)", "isotope": "17O", "quadrupole_coupling_size_MHz": 1.31, "highest_NQR_line_MHz": 0.382}}}, "structure": {"cell": {"a": 7.515, "b": 5.311, "c": 7.542, "beta": 98.26}, "sites": [["Y", "4e", 0.146, 0.2218, 0.3897], ["Ta", "4e", 0.336, 0.7295, 0.1856], ["O", "4e", 0.1112, 0.5127, 0.1705], ["O", "4e", 0.1743, 0.0014, 0.1195], ["O", "4e", 0.3317, 0.6278, 0.9365], ["O", "4e", 0.4336, 0.0976, 0.8097]], "relaxed_in": "r²SCAN", "starting_structure": "a calculated one from the Alexandria database"}, "ground_state": {"method": "r²SCAN", "program": "dft", "energy_above_hull_meV_per_atom": 21, "magnetic_order": "none"}, "notes_on_the_results": {"notes": ["By Löwdin's projections, O1's p orbital along the axis of Vzz holds 1.70 electrons, and the two across it 1.66 each on average; O3's p orbital along the axis of Vzz holds 1.63 electrons, and the two across it 1.68 each on average; O4's p orbital along the axis of Vzz holds 1.62 electrons, and the two across it 1.69 each on average. These counts move charge from anions to cations, so they compare only between sites with like neighbours, and to about 0.03 electron. In our tests an imbalance of under 0.2 electron followed the gradient poorly.", "Where the asymmetry is near 1, Vzz's sign and axis say little.", "The remaining notes are on the crystal's structure and ground state.", "The crystal lies 21 meV per atom above another structure of this formula, a measured one (COD 1535553) in space group P2/c."]}, "run_times": {"this_property": ["r²SCAN single point with electric field gradients (24 atoms, 128 k-points): 11 s on 16 vCPUs (AMD EPYC).", "r²SCAN single point (24 atoms, 128 k-points): 14 s on 16 vCPUs (AMD EPYC).", "Together these used 6.7 vCPU-minutes."]}}